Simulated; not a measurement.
{"subject": "Diffusion of one Mo adatom at a B step (with a triangular microfacet) of Pd(111)", "series": ["Adatoms at a B step (with a triangular microfacet) of Pd(111), in which the adatom changes", "Mo adatoms at a B step (with a triangular microfacet) of metals' close-packed faces, in which the substrate's metal changes"], "substrate": "The cell has Pd₉₆ and one adatom, in 10.96 × 12.85 Å at 90°, and is 24.9 Å high. It was cut from the fcc crystal (a = 3.875 Å in PBEsol), with close-packed rows along x, and its lowest 48 atoms are held. The slab is the vicinal (3 3 2) face, whose straight steps have no kinks and lie only five or six rows apart. The clean slab was relaxed in each semilocal method, also from one random shake, which found nothing lower by over 0.02 eV. No other reconstruction was tried, whatever the real face does.", "method": {"PBEsol": "Plane-wave PAW in the DFT code, with a cutoff of 420 eV (the middle of a smooth one), 3 × 3 k-points centred on Γ, Gaussian smearing of 0.15 eV extrapolated to zero, and a dipole correction. Spin is collinear, with a free moment. Each site and saddle is converged to 0.03 eV/Å on DFT's own forces, and each saddle's DFT curvature along its path is negative or nearly zero, unless a doubt says otherwise. Forces had an SCF tolerance of 1e-6 eV an atom, which is looser than the default. Each energy had the default, and the program's search for lower electronic states. In a magnetic slab that search keeps the order of the slab's moments.", "r²SCAN+rVV10": "Converged in the same way at its own lattice constant (+0.4%), with a cutoff of 450 eV. PBEsol's points didn't give its barriers, so it had a search of its own, from those paths.", "RPBE": "Converged in the same way at its own lattice constant (+2.7%), with a cutoff of 420 eV. Its points began at PBEsol's, and it had no search of its own for other sites or paths.", "search": "The learned potential PET-MAD-S v1.6.0 and then PET-OMAD-S v1.0.0, corrected to this case's 48 PBEsol points, proposed the structures. From 19 unlike places it found 5 sites and traced 5 paths between sites, and 1 exchange with one surface atom, of which DFT followed the lowest if it came within about 0.6 eV of the hops. Every energy here is DFT's, but which sites a saddle joins, and the stability of each point in other directions, rest on that corrected potential.", "left_out": "The energies have no zero-point or thermal part, and no spin–orbit coupling. The cell is neutral, and the surface has no defects but those named."}, "known_errors": ["Against 5 measured barriers along steps, r²SCAN+rVV10's median error is 35% (0.27 eV), and against 10 measured Ehrlich–Schwoebel barriers it is 0.15 eV (120% of their mean size), with 0.68 eV the worst. PBEsol's are 39% and 136%, and RPBE's 30% and 98%. Always guessing the median measured value would err by 18% and 0.05 eV (44%), so both miss our marks. It was noticed afterwards that one measured descent probably counts from a trap at the step's brink. Counted so, r²SCAN+rVV10's median error falls to 0.10 eV (85%), which still misses. Real steps have kinks, at which descent can be easier. On flat faces, mostly of metals, r²SCAN+rVV10's barriers have a median error of 26% against 87 measurements, which misses our mark of 20%.", "Against 26 measured adsorption energies of metal atoms, nearly all on metals, r²SCAN+rVV10's median error is 26% (0.53 eV; always guessing the measured median gives 15%), and it binds too strongly in 21. That misses our mark of 10%.", "A harder search from other starts, begun on another potential, was made for 7 random cases of this sort (1 slower one had not ended, and may do worse). It changed none of 27 barriers by over 0.03 eV, and 1 more had a value in only one of the searches. Rearranged structures are only met by chance, and it met one over 0.1 eV below the usual search's lowest in none of those cases.", "In 4 random cases at steps, one more layer with a finer k-mesh and more vacuum changed barriers by a mean of 0.02 eV (4% of their mean size) and at most 0.05 eV, and adsorption energies by a mean of 0.01 eV (1% or less of their mean size) and at most 0.01 eV. It changed one case's Ehrlich–Schwoebel barriers by more, from +0.09 to -0.06 eV by a hop, and from -0.07 to -0.16 by exchange. Wider terraces weren't tried. "], "meanings": "An adsorption energy is from the clean slab and the free atom, and is negative where the atom binds. The terrace's hop runs along the step, between the first and second rows behind the edge's own. A barrier for descending counts from the lowest site at the brink, or from the terrace's if the brink has none. An Ehrlich–Schwoebel barrier is the descent's saddle less that of the terrace's hop. In an exchange the adatom takes the place of an atom of the edge, and pushes it out to the step's foot. Exchange on the terrace and along the foot isn't covered, though on some (100) faces it is the terrace's easier move. Here the descents count from the brink in r²SCAN+rVV10, but from the terrace in PBEsol and RPBE, so those barriers aren't like for like.", "doubts": ["Some of these results are doubtful; see the notes after them."], "energies_eV": {"barrier for hopping on the terrace": {"PBEsol": 0.055, "r²SCAN+rVV10": 0.091, "RPBE": 0.071}, "barrier for hopping along the step's foot": {"PBEsol": 0.387, "r²SCAN+rVV10": 0.438, "RPBE": 0.214}, "barrier for descending by a hop": {"PBEsol": 1.178, "r²SCAN+rVV10": 0.741, "RPBE": 0.902}, "Ehrlich–Schwoebel barrier, by a hop": {"PBEsol": 1.124, "RPBE": 0.832}, "barrier for descending by exchange": {"PBEsol": 0.144, "r²SCAN+rVV10": 0.002, "RPBE": 0.14}, "Ehrlich–Schwoebel barrier, by exchange": {"PBEsol": 0.089, "RPBE": 0.069}, "energy at the step's foot, from the terrace": {"PBEsol": -1.508, "RPBE": -1.236}, "adsorption energy at the step's foot": {"PBEsol": -6.085, "r²SCAN+rVV10": -4.775, "RPBE": -4.45}, "adsorption energy in the rearranged structure": {"PBEsol": -7.286}}, "agreement_between_methods": ["The barrier for hopping along the step's foot spans 0.224 eV among these 3 methods, or 65% of their mean size.", "They disagree on the sign of the Ehrlich–Schwoebel barrier, by exchange.", "The adsorption energy at the step's foot spans 1.635 eV among these 3 methods, or 32% of their mean size.", "Of descent by a hop and descent by exchange, descent by exchange is lower in PBEsol, r²SCAN+rVV10 and RPBE."], "rates_per_second": {"about": "At 25, 100, 250 and 400 °C, for crossing one copy of that saddle from the site that its barrier counts from, by transition-state theory with no tunnelling or recrossing. Every method takes PBEsol's prefactors, which treat the adatom alone, on a held slab, as a quantum harmonic oscillator. The prefactors haven't been checked against measurements, and an error of 0.1 eV in a barrier changes a rate 49-fold at 25 °C and 5.6-fold at 400 °C.", "hopping on the terrace": {"prefactor": "4.6e12, 4.5e12, 4.5e12, 4.5e12 (from vibrations of 5.1, 5.3 and 6.3 THz at the site, and 6.0 and 6.4 THz across the saddle)", "note": "The barrier is under 3 kT from 25 °C in PBEsol and RPBE, and from 100 °C in r²SCAN+rVV10. The motion is then no longer by separate hops, and the rate is only a scale.", "PBEsol": "5.4e11, 8.2e11, 1.3e12, 1.7e12", "r²SCAN+rVV10": "1.3e11, 2.7e11, 6.0e11, 9.4e11", "RPBE": "2.9e11, 5.0e11, 9.4e11, 1.3e12", "fastest_over_slowest": "4.1, 3.1, 2.2, 1.9"}, "hopping along the step's foot": {"prefactor": "4.6e12, 4.5e12, 4.5e12, 4.5e12 (assumed to be that for hopping on the terrace, so these rates may be tenfold off or more)", "PBEsol": "1.3e6, 2.7e7, 8.4e8, 5.7e9", "r²SCAN+rVV10": "1.8e5, 5.5e6, 2.7e8, 2.4e9", "RPBE": "1.1e9, 5.9e9, 3.9e10, 1.1e11", "fastest_over_slowest": "6.1e3, 1.1e3, 1.4e2, 48"}, "descending by a hop": {"prefactor": "6.2e12, 6.1e12, 6.1e12, 6.0e12 (from vibrations of 5.1, 5.3 and 6.3 THz at the site, and 5.2 and 5.5 THz across the saddle)", "PBEsol": "7.6e-8, 7.5e-4, 2.7e1, 9.1e3", "r²SCAN+rVV10": "1.9e0, 6.0e2, 4.4e5, 1.7e7", "RPBE": "3.5e-3, 4.0e0, 1.2e4, 1.1e6", "fastest_over_slowest": "2.4e7, 8.0e5, 1.6e4, 1.9e3"}, "descending by exchange": {"prefactor": "4.6e12, 4.5e12, 4.5e12, 4.5e12 (assumed to be that for hopping on the terrace, so these rates may be tenfold off or more)", "note": "The barrier is under 3 kT from 25 °C in r²SCAN+rVV10, and from 400 °C in PBEsol and RPBE. The motion is then no longer by separate hops, and the rate is only a scale.", "PBEsol": "1.7e10, 5.2e10, 1.9e11, 3.8e11", "r²SCAN+rVV10": "4.2e12, 4.3e12, 4.3e12, 4.4e12", "RPBE": "2.0e10, 5.8e10, 2.0e11, 4.0e11", "fastest_over_slowest": "2.5e2, 83, 23, 12"}}, "sites_and_saddles_in_PBEsol": {"terrace site": {"nearest_neighbours_A": "1 Pd at 2.27, 2 Pd at 2.28", "distance_beyond_the_edge's_row_A": -3.78, "height_over_the_edge's_row_A": 1.47, "most_displaced_atom_of_the_slab": "Pd, by 0.36 Å", "adatom's_Bader_charge_e": 0.85, "adatom's_Hirshfeld_moment_muB": 0.0, "change_in_the_work_function_eV": -0.53, "atoms_around_the_adatom_A": "Mo 0.00 0.00 0.00; Pd 0.00 2.03 -1.03; Pd 1.57 -0.71 -1.50; Pd -1.57 -0.71 -1.50; Pd 2.71 1.70 -1.08; Pd -2.71 1.70 -1.08; Pd 0.00 -2.91 -1.86; Pd 0.00 0.58 -3.46"}, "saddle on the terrace": {"energy_over_the_terrace_site_eV": 0.055, "nearest_neighbours_A": "2 Pd at 2.26, 1 Pd at 2.36", "distance_beyond_the_edge's_row_A": -3.2, "height_over_the_edge's_row_A": 1.48, "most_displaced_atom_of_the_slab": "Pd, by 0.42 Å", "adatom's_Bader_charge_e": 0.84, "adatom's_Hirshfeld_moment_muB": 0.0, "change_in_the_work_function_eV": -0.52, "adatom's_rough_share_of_the_motion_along_the_path": 0.54, "atoms_around_the_adatom_A": "Mo 0.00 0.00 0.00; Pd 1.26 1.45 -1.19; Pd -0.48 -1.41 -1.70; Pd -1.77 1.15 -1.06; Pd 2.24 -1.10 -1.43; Pd -0.36 3.50 -0.86; Pd -3.15 -1.19 -1.59; Pd 0.99 0.03 -3.60; Pd -1.74 0.03 -3.65; Pd -0.36 2.38 -3.27; Pd 1.00 -3.54 -2.02"}, "saddle of the descent by a hop": {"energy_over_the_terrace_site_eV": 1.178, "nearest_neighbours_A": "2 Pd at 2.26", "distance_beyond_the_edge's_row_A": 0.8, "height_over_the_edge's_row_A": 1.36, "most_displaced_atom_of_the_slab": "Pd, by 0.28 Å", "adatom's_Bader_charge_e": 0.69, "adatom's_Hirshfeld_moment_muB": -2.26, "cell's_moment_muB": 3.42, "change_in_the_work_function_eV": -0.57, "adatom's_rough_share_of_the_motion_along_the_path": 0.91, "atoms_around_the_adatom_A": "Mo 0.00 0.00 0.00; Pd -1.64 -0.53 -1.46; Pd 1.65 -0.53 -1.46; Pd 0.00 -2.72 -1.73; Pd 0.00 0.78 -3.21; Pd -2.78 -2.87 -1.79; Pd 2.78 -2.87 -1.79; Pd 1.38 -1.58 -3.87; Pd -1.38 -1.58 -3.87"}, "saddle of the descent by exchange": {"energy_over_the_terrace_site_eV": 0.144, "nearest_neighbours_A": "2 Pd at 2.27, 1 Pd at 2.39", "distance_beyond_the_edge's_row_A": -1.85, "height_over_the_edge's_row_A": 1.51, "most_displaced_atom_of_the_slab": "Pd, by 0.28 Å", "adatom's_Bader_charge_e": 0.81, "adatom's_Hirshfeld_moment_muB": -0.62, "cell's_moment_muB": 1.36, "change_in_the_work_function_eV": -0.54, "adatom's_rough_share_of_the_motion_along_the_path": 0.57, "atoms_around_the_adatom_A": "Mo 0.00 0.00 0.00; Pd 1.64 -0.24 -1.55; Pd -1.64 -0.24 -1.55; Pd 0.00 2.15 -1.04; Pd 0.00 -2.40 -1.74; Pd 0.00 1.03 -3.50; Pd 2.75 2.12 -1.13; Pd -2.75 2.12 -1.13"}, "site at the step's foot": {"energy_over_the_terrace_site_eV": -1.508, "nearest_neighbours_A": "1 Pd at 2.41, 2 Pd at 2.43, 2 Pd at 2.46", "distance_beyond_the_edge's_row_A": 2.25, "height_over_the_edge's_row_A": -0.26, "most_displaced_atom_of_the_slab": "Pd, by 0.24 Å", "adatom's_Bader_charge_e": 0.9, "adatom's_Hirshfeld_moment_muB": 0.0, "change_in_the_work_function_eV": -0.2, "atoms_around_the_adatom_A": "Mo 0.00 0.00 0.00; Pd 0.00 -0.97 -2.21; Pd 1.40 1.37 -1.44; Pd -1.40 1.37 -1.44; Pd 1.38 -2.03 -0.07; Pd -1.38 -2.03 -0.07; Pd 2.77 -0.88 -2.05; Pd -2.77 -0.88 -2.05; Pd 0.00 3.73 -1.21"}, "saddle along the step's foot": {"energy_over_the_terrace_site_eV": -1.122, "nearest_neighbours_A": "1 Pd at 2.32, 1 Pd at 2.33, 1 Pd at 2.41, 1 Pd at 2.47, 1 Pd at 2.56", "distance_beyond_the_edge's_row_A": 1.44, "height_over_the_edge's_row_A": -0.44, "most_displaced_atom_of_the_slab": "Pd, by 1.10 Å, with its neighbours 1 Mo at 2.33, 1 Pd at 2.61 Å", "adatom's_Bader_charge_e": 1.0, "adatom's_Hirshfeld_moment_muB": 0.0, "change_in_the_work_function_eV": -0.13, "adatom's_rough_share_of_the_motion_along_the_path": 0.46, "atoms_around_the_adatom_A": "Mo 0.00 0.00 0.00; Pd 1.22 -0.15 -1.97; Pd -0.43 -1.98 1.16; Pd -1.70 -0.16 -1.70; Pd -0.28 2.17 -1.15; Pd 2.18 -1.32 0.23; Pd -0.28 -2.46 -2.04; Pd -2.97 -1.47 0.25; Pd 2.46 2.15 -1.27; Pd 1.07 -3.81 -0.11; Pd -3.04 2.17 -1.29; Pd -0.29 0.99 -3.83; Pd 2.47 -2.55 -2.18"}, "rearranged structure": {"energy_over_the_terrace_site_eV": -2.709, "nearest_neighbours_A": "1 Pd at 2.51, 1 Pd at 2.54, 1 Pd at 2.55, 1 Pd at 2.60, 1 Pd at 2.67, 1 Pd at 2.68, 2 Pd at 2.69, 1 Pd at 2.70", "distance_beyond_the_edge's_row_A": -2.25, "height_over_the_edge's_row_A": -0.17, "most_displaced_atom_of_the_slab": "Pd, by 2.73 Å, with its neighbours 1 Pd at 2.58, 2 Pd at 2.65, 1 Pd at 2.68, 1 Pd at 2.70 Å", "adatom's_Bader_charge_e": 1.04, "adatom's_Hirshfeld_moment_muB": 0.0, "change_in_the_work_function_eV": -0.09, "atoms_around_the_adatom_A": "Mo 0.00 0.00 0.00; Pd 0.01 -1.20 -2.20; Pd -1.35 1.15 -1.81; Pd 1.37 1.17 -1.81; Pd 1.31 2.15 0.65; Pd -1.37 2.21 0.62; Pd -2.66 -0.08 0.28; Pd 2.67 -0.09 0.28; Pd -1.33 -2.33 -0.09; Pd 1.34 -2.34 -0.09; Pd -2.74 -1.21 -2.21; Pd 2.75 -1.21 -2.21; Pd 0.01 3.56 -1.29"}}, "clean_surface": {"work_function_eV": {"PBEsol": 5.19, "r²SCAN+rVV10": 5.08, "RPBE": 4.87}, "largest_Hirshfeld_moment_of_an_atom_muB": {"PBEsol": 0.0, "r²SCAN+rVV10": 0.47, "RPBE": 0.37}}, "free_atom": {"moment_muB": {"PBEsol": 6.0, "r²SCAN+rVV10": 6.0, "RPBE": 6.0}}, "notes_on_the_results": {"doubts": ["The search met a structure in which the atom has gone beneath the surface, or displaced or reacted with its atoms, and which is 1.20 eV lower in PBEsol and 1.04 eV lower in r²SCAN+rVV10. So any barriers are those of a metastable adatom, and the barrier to that structure, which wasn't calculated, may be lower.", "The separate search in r²SCAN+rVV10 gave a lower barrier for descending by a hop. Its saddle isn't quite PBEsol's, so the difference may be a missed path's, and not the functional's.", "The separate search in r²SCAN+rVV10 gave a lower barrier for descending by exchange. Its saddle isn't quite PBEsol's, so the difference may be a missed path's, and not the functional's.", "For the clean slab, the program warned in PBEsol that it couldn't rule out a lower magnetic state.", "For the terrace site, saddle on the terrace, site at the step's foot, saddle along the step's foot and rearranged structure, the program warned in PBEsol that it couldn't confirm the electronic state as the lowest.", "The methods give the adatom unlike spins at its lowest site, with 0.0 μB in PBEsol, 1.5 μB in r²SCAN+rVV10 and 0.7 μB in RPBE.", "The clean slab is magnetic in r²SCAN+rVV10 (up to 0.47 μB on an atom) and RPBE (up to 0.37 μB on an atom), but not in PBEsol. That magnetism may be an error of the functional, which its values then carry."]}, "run_times": ["r²SCAN+rVV10 relaxation of a bulk metal in the DFT code (1 atoms): 9 s on 8 vCPUs (AMD EPYC).", "r²SCAN+rVV10 relaxation of a clean slab (96 atoms): 2,330 s on 16 vCPUs (Intel Xeon).", "PBEsol relaxation of a bulk metal in the DFT code (1 atoms): 7 s on 8 vCPUs (AMD EPYC).", "PBEsol relaxation of a clean slab, 2 runs (96 atoms): 336 to 835 s each on 16 vCPUs (AMD EPYC, AMD EPYC 9755).", "search for sites and paths on the learned potential PET-MAD-S v1.6.0 (97 atoms): 827 s on 8 vCPUs (AMD EPYC).", "PBEsol single points that steer the search in the DFT code, 7 runs (97 atoms): 16 to 33 s each on one H100.", "search for sites and paths on the learned potential PET-OMAD-S v1.0.0, corrected to the DFT points so far, 6 runs (97 atoms): 198 to 484 s each on 8 vCPUs (AMD EPYC, Intel Xeon).", "PBEsol points that settle a minimum, and its search for lower states, in the DFT code, 7 runs (97 atoms): 53 to 151 s each on one H100.", "PBEsol points that settle a saddle, and its search for lower states, in the DFT code, 5 runs (97 atoms): 53 to 96 s each on one H100.", "PBEsol single point of a clean slab, with the search for lower states, in the DFT code (96 atoms): 1,041 s on 16 vCPUs (AMD EPYC).", "PBEsol states of a free atom in the DFT code (1 atoms): 10 s on 8 vCPUs (AMD EPYC).", "PBEsol single points for the adatom's vibrations in the DFT code, 3 runs (97 atoms): 22 to 40 s each on one H100.", "r²SCAN+rVV10 single point of a clean slab, with the search for lower states, in the DFT code (96 atoms): 1,230 s on 16 vCPUs (AMD EPYC 9755).", "r²SCAN+rVV10 states of a free atom in the DFT code (1 atoms): 25 s on 8 vCPUs (AMD EPYC).", "r²SCAN+rVV10 points that settle a minimum, and its search for lower states, in the DFT code, 6 runs (97 atoms): 46 to 87 s each on one H100.", "r²SCAN+rVV10 points that settle a saddle, and its search for lower states, in the DFT code, 8 runs (97 atoms): 68 to 166 s each on one H100.", "search for sites and paths on the learned potential PET-OMat-S v1.0.0, corrected to the DFT points so far, 7 runs (97 atoms): 204 to 490 s each on 8 vCPUs (AMD EPYC, Intel Xeon).", "r²SCAN+rVV10 single points that steer the search in the DFT code, 4 runs (97 atoms): 22 to 35 s each on one H100.", "RPBE relaxation of a bulk metal in the DFT code (1 atoms): 12 s on 8 vCPUs (AMD EPYC).", "RPBE relaxation of a clean slab, 2 runs (96 atoms): 258 to 980 s each on 16 vCPUs (AMD EPYC 9755).", "RPBE single point of a clean slab, with the search for lower states, in the DFT code (96 atoms): 571 s on 16 vCPUs (AMD EPYC).", "RPBE states of a free atom in the DFT code (1 atoms): 9 s on 8 vCPUs (AMD EPYC).", "RPBE points that settle a minimum, and its search for lower states, in the DFT code, 5 runs (97 atoms): 47 to 72 s each on one H100.", "RPBE points that settle a saddle, and its search for lower states, in the DFT code, 5 runs (97 atoms): 48 to 79 s each on one H100."]}